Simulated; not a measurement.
{"formula": "NaCN", "space_group": "Pmmn", "property": "lattice thermal conductivity", "of": {"temperature_K": 600}, "method": {"name": "the phonons' Boltzmann equation with three-phonon, four-phonon and isotope scattering, and wave-like tunnelling between branches, on forces from r²SCAN", "program": "The DFT code, phono3py 4.13 and FourPhonon 1.3, with our own scripts for the force constants", "known_error": "In our tests near 300 K, some in PBEsol, crystals that were too anharmonic for this method or had imaginary modes came out at 0.3 to 4 times the measured value."}, "notes": ["The crystal is taken as perfectly ordered, and any mixing of its elements on one kind of site, as in a solid solution, would usually lower the conductivity, and greatly if their masses differ widely.", "Wavevectors q are in the reciprocal axes of the conventional cell.", "The remaining notes are on the crystal's structure and ground state.", "The gap in r²SCAN is typically 20 to 30% too narrow, by our tests."], "caution": "Some of these results are doubtful; see the notes after them.", "structure": {"origin_choice": 2, "cell": {"a": 3.604, "b": 5.392, "c": 4.853}, "sites": [["Na", "2a", 0.25, 0.25, 0.2147], ["C", "2b", 0.25, 0.75, 0.3768], ["N", "2b", 0.25, 0.75, 0.1361]], "relaxed_in": "r²SCAN", "starting_structure": "a calculated one from the Materials Project"}, "values": {"conductivity_W_per_m_K": null}, "ground_state": {"method": "r²SCAN", "program": "dft", "energy_above_hull_meV_per_atom": 191, "magnetic_order": "none"}, "notes_on_the_results": {"notes": ["The conductivity isn't settled, since in displacements as large as thermal motion's at 600 K the cubic forces are 30.3% of the harmonic ones, and we trust force constants of the lattice at rest only up to 30%. The fitted force constants give no imaginary phonon.", "Its phonons' widths are on average 99.9% of their frequencies, counting none as over 100%, where we trust this perturbation theory only up to 8%. Without four-phonon scattering, whose calculated rates are unsure once they are so high, the mean width would be 9.2%. The solution itself came to 1.12 W/(m K), as a mean over directions. That and the figures below may be far off, and count as no values. In our tests, crystals that were too anharmonic mostly came out at 0.4 to 0.9 times their measured conductivities, but CuI at 4 times. The force constants were fitted to the forces in 156 randomly displaced supercells, with Born charges found by perturbation theory with r²SCAN.", "By direction, the solution came to 0.02 W/(m K) along a, 0.02 along b and 3.32 along c.", "The heat capacity is 2.35 MJ/(m³ K). In displacements as large as classical thermal motion's, the cubic forces are 30% of the harmonic ones. The strongest bonds set that figure, which says little of a loosely held atom. Over all the modes, most of which carry little heat, the phonons' widths are on average 99.9% of their frequencies, and would be 9.2% without four-phonon scattering. Four-phonon collisions make 86% of the scattering of those that carry the heat.", "Half of the heat is carried by phonons below 43 cm⁻¹, and nine tenths below 154, in a spectrum that reaches 2151 and whose widest gap runs from 298 to 2146. Half is carried by free paths of over 0.31 nm, in modes that hold 0.16% of the heat capacity. Half is carried by phonons that are faster than 2.6 km/s, and half by those that live longer than 0.10 ps. These medians follow whichever modes still carry the heat, so more scattering can raise them. Those figures are of the mean over directions. In the worst one, half of the heat is carried by modes that hold 0.01% of the heat capacity, and the carriers' velocities have a median component that way of 2.4 km/s, and their lifetimes a median of 0.77 ps. In the best, those are 0.32%, 2.3 km/s and 0.01 ps.", "By frequency, in steps of 25 cm⁻¹ from zero, the shares of the heat are 16, 39, 20, 8, 4, 2, 2, 2 and 3%, with 3% above 225. By branch, counted from the lowest at each wavevector, the first 6 carry 28, 27, 29, 2, 1 and 1%, and the other 12 together 11%.", "These are the 8 modes with the largest shares of the heat on this mesh of 2,057 wavevectors, each with its number of equivalent wavevectors, its frequency, speed and lifetime, and their joint share: branch 3 at q = (0, 1/11, 0), ×2, 27 cm⁻¹, 4.8 km/s, 0.78 ps, 12.5%; branch 2 at q = (0, 1/11, 0), ×2, 14 cm⁻¹, 2.4 km/s, 2.7 ps, 10.8%; branch 3 at q = (2/17, 0, 0), ×2, 55 cm⁻¹, 4.9 km/s, 0.36 ps, 4.4%; branch 2 at q = (1/17, 2/11, 0), ×4, 36 cm⁻¹, 3.2 km/s, 0.34 ps, 3.5%; branch 1 at q = (3/17, 0, 0), ×2, 40 cm⁻¹, 2.4 km/s, 0.86 ps, 2.3%; branch 2 at q = (0, 2/11, 0), ×2, 27 cm⁻¹, 2.3 km/s, 0.77 ps, 2.1%; branch 3 at q = (0, 1/11, 1/11), ×4, 43 cm⁻¹, 5.9 km/s, 0.04 ps, 1.9%; branch 2 at q = (0, 2/11, 1/11), ×4, 42 cm⁻¹, 4.4 km/s, 0.10 ps, 1.9%. The modes nearest Γ also stand for the longer waves that the mesh misses, so their shares, and those of the lowest frequencies, depend on the mesh. The four-phonon rates are sampled at random, so the lifetime and share of a mode that is scattered mostly that way can be far off.", "It would be 100% higher without four-phonon scattering, the same with one isotope of each element, and the same by relaxation times. Tunnelling between modes gives 99% of it, or 1.1 W/(m K), which is left out of the shares of the heat above. In grains of 100 nm, whose walls scatter every phonon, it is 1.12 W/(m K), or 100% as much. That includes 1.1 W/(m K) of tunnelling, which was calculated again with the walls' scattering added to the modes' widths. Of the heat in those grains, tunnelling aside, half is carried below 43 cm⁻¹ and nine tenths below 158, and the lowest three branches carry 85%. With tunnelling, the conductivity within such a grain is 0.02 W/(m K) along a, 0.02 along b and 3.32 along c. Tunnelling isn't calculated again for the mean values without four-phonon scattering and with one isotope of each element, but is held at 1.1 W/(m K).", "By the fitted force constants, the lowest optical mode at Γ is 85 cm⁻¹, moving the atoms mostly along a, with 71% of its kinetic energy on C and 23% on N; and the lowest mode of the waves that double the cell, at q = (0, 1/2, 0), is 54 cm⁻¹, moving the atoms mostly along c, with 45% of its kinetic energy on Na, 31% on N and 24% on C. A mode can be low because its atoms are heavy, so these shares needn't show which atom is held most loosely.", "At 600 K its phonons are strongly damped. Heat then also shifts their frequencies, which is left out, and can change the value by a third or more. The widths and the four-phonon share may be too high, and the conductivity too low, since the crystal has stiff bonds, with phonons up to 2151 cm⁻¹, and where such bonds swing, as in a molecular ion, this method can overstate four-phonon scattering.", "A separate calculation of its harmonic spectrum, by frozen waves, found no imaginary mode at its own wavevectors.", "The remaining notes are on the crystal's structure and ground state.", "Learned potentials relaxed some other structures of this formula and put them higher, and DFT didn't calculate them, so one may still be lower."]}, "run_times": {"this_property": ["Drawing of randomly displaced supercells: 1 s on 4 vCPUs (Intel Xeon).", "r²SCAN single point, 160 runs: from 4 s (18 atoms, 2×2×2 k-mesh) to 13 s (30 atoms, 16 k-points) on 4 vCPUs, summing to 20 min.", "r²SCAN DFPT permittivity and Born charges with their ground state (6 atoms, 120 k-points, further k-points of its own for the field's response): 11 s on 4 vCPUs (AMD EPYC).", "phono3py and FourPhonon, phonon Boltzmann transport with three-phonon scattering and randomly sampled four-phonon processes, after a fit of force constants to given forces (6 atoms, 2,057 three-phonon q-points): 6.5 min on 16 vCPUs (AMD EPYC).", "Together these used 3.1 vCPU-hours."]}}